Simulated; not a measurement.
{"conductor": "Al (fcc)", "space_group": "Fm-3m (225)", "shape": "a free-standing (111) film", "atoms_in_the_bare_cut's_repeat": "Al10", "nominal_thickness_nm_at_r²SCAN's_lattice": 2.3, "series": ["The (111) films of Al (fcc)"], "about": "The ballistic conductance counts the channels that are open along the current, with the atoms at rest. It's the most that this perfect periodic structure could pass, with ideal contacts, and isn't a resistivity: a real line conducts far less once it's longer than a mean free path, and roughness can scatter its surface's states most.", "method": "Plane-wave PAW DFT in VASP, in r²SCAN, PBEsol and RPBE, at 450 eV, with the datasets Al, about 15 Å of vacuum and no dipole correction. The structure is r²SCAN's, and in PBEsol and RPBE it's scaled evenly to that method's own bulk volume, without being relaxed again. The self-consistent run, which gives the work function, has a Gaussian smearing of 0.06 eV, and k-points that span 96 Å or more. In its fixed potential we took the bands and their slopes at 1038 k-points in r²SCAN, on a mesh that is 3 times as fine near the Fermi level. Our own script then continued each level linearly across its cell of that mesh, found the chemical potential at 300 K, and averaged the number of open channels over the electrons' energies. The bulk's values are calculated likewise, along the same direction. The nominal thickness is that of a layer that holds the conductor's atoms at the bulk's mean volume for an atom. The excess energy is at 0 K, over as much of the bulk crystal as its atoms make. 1 fΩ m² is 10⁻¹⁵ Ω m², and one quantum is 77.5 µS.", "structure_found_by": "It's a flat cut through the crystal. It keeps r²SCAN's bulk lattice along its plane, in the shortest repeat. PBEsol relaxed all its atoms, both as cut and from a shaken start with no symmetry. The shaken one ended no lower, to within 5 meV, so r²SCAN then relaxed the other. Longer repeats and other packings weren't searched, so it needn't be the lowest form, and a real film might reconstruct or break up. r²SCAN's relaxation has 0.1 eV of smearing, and k-points that span 40 Å or more. With those it also tried a start with parallel moments and one with mixed signs. No moment of 0.1 μB stayed that lowers the cell by 3 meV, so the final runs start with no spin.", "tests": "Our sums gave free electrons' exact conductance within 1% in one, two and three dimensions, but they can miscount at a node or a small gap, usually upwards, unless the mesh there is very fine. Several metals' bulk conductances are within about 1% of those that a second code, our DFT code, gave by another method, and CoSi's and CuAl2's within 3%. A finer mesh moved most tested bulks' by at most about 1%. In seven films, of Cu, Ru, Mo, NiAl, MoP, CoSi and NbAs, a cutoff of 600 eV, 5 Å more vacuum, denser k-points or a finer mesh for the bands moved r²SCAN's conductance by at most 1.1%, its excess energy by 0.4% and its work function by 0.03 eV (0.7%). ", "lab_check": "The conductance hasn't been checked against measurements. The work functions missed our check, on 24 clean faces of ten elements, in films of 1.5 nm or more, against Derry, Kern and Worth's recommended values (as arXiv:1902.07811 quotes them). On average r²SCAN's were 0.28 eV (5.9%) off, PBEsol's 0.20 eV (4.2%) and RPBE's 0.41 eV (8.7%), mostly too low, where our mark was 5%. Their changes between faces were 38 to 43% off, against a mark of 35%, though about 89% had the right sign.", "results": {"r²SCAN": {"ballistic_conductance_along": {"[10-1]": {"in_quanta_of_2e2_over_h_per_nm_of_width": 34.9, "per_area_of_the_cross_section_per_fOhm_m2": 1.17, "the_bulk's_per_fOhm_m2": 1.37, "over_the_bulk's": 0.855, "quanta_with_the_chemical_potential_shifted_by_eV": {"-0.2": 34.1, "-0.1": 34.3, "+0.1": 36.2, "+0.2": 35.9}, "conductivity_over_the_bulk's_if_all_states_had_one_lifetime": 0.716}, "[1-21]": {"in_quanta_of_2e2_over_h_per_nm_of_width": 36.3, "per_area_of_the_cross_section_per_fOhm_m2": 1.22, "the_bulk's_per_fOhm_m2": 1.42, "over_the_bulk's": 0.859, "quanta_with_the_chemical_potential_shifted_by_eV": {"-0.2": 35.3, "-0.1": 35.5, "+0.1": 37.7, "+0.2": 37.4}, "conductivity_over_the_bulk's_if_all_states_had_one_lifetime": 0.716}}, "density_of_states_at_the_chemical_potential_per_eV_and_atom_of_the_conductor": 0.359, "the_bulk's_density_of_states": 0.375, "work_function_eV": 4.05, "excess_energy_eV_per_atom": 0.08, "excess_energy_per_nominal_surface_J_m2": 0.93}, "PBEsol": {"lengths_scaled_by": 1.0072, "ballistic_conductance_along": {"[10-1]": {"in_quanta_of_2e2_over_h_per_nm_of_width": 35.6, "per_area_of_the_cross_section_per_fOhm_m2": 1.19, "the_bulk's_per_fOhm_m2": 1.46, "over_the_bulk's": 0.817, "quanta_with_the_chemical_potential_shifted_by_eV": {"-0.2": 35.1, "-0.1": 35.2, "+0.1": 36.6, "+0.2": 37.8}, "conductivity_over_the_bulk's_if_all_states_had_one_lifetime": 0.693}, "[1-21]": {"in_quanta_of_2e2_over_h_per_nm_of_width": 37.0, "per_area_of_the_cross_section_per_fOhm_m2": 1.24, "the_bulk's_per_fOhm_m2": 1.5, "over_the_bulk's": 0.824, "quanta_with_the_chemical_potential_shifted_by_eV": {"-0.2": 36.2, "-0.1": 36.4, "+0.1": 38.0, "+0.2": 38.9}, "conductivity_over_the_bulk's_if_all_states_had_one_lifetime": 0.693}}, "density_of_states_at_the_chemical_potential_per_eV_and_atom_of_the_conductor": 0.386, "the_bulk's_density_of_states": 0.405, "work_function_eV": 4.07, "excess_energy_eV_per_atom": 0.084, "excess_energy_per_nominal_surface_J_m2": 0.96}, "RPBE": {"lengths_scaled_by": 1.0187, "ballistic_conductance_along": {"[10-1]": {"in_quanta_of_2e2_over_h_per_nm_of_width": 35.2, "per_area_of_the_cross_section_per_fOhm_m2": 1.16, "the_bulk's_per_fOhm_m2": 1.44, "over_the_bulk's": 0.806, "quanta_with_the_chemical_potential_shifted_by_eV": {"-0.2": 34.6, "-0.1": 34.8, "+0.1": 36.5, "+0.2": 37.9}, "conductivity_over_the_bulk's_if_all_states_had_one_lifetime": 0.685}, "[1-21]": {"in_quanta_of_2e2_over_h_per_nm_of_width": 36.5, "per_area_of_the_cross_section_per_fOhm_m2": 1.2, "the_bulk's_per_fOhm_m2": 1.48, "over_the_bulk's": 0.813, "quanta_with_the_chemical_potential_shifted_by_eV": {"-0.2": 35.6, "-0.1": 35.9, "+0.1": 37.9, "+0.2": 39.1}, "conductivity_over_the_bulk's_if_all_states_had_one_lifetime": 0.685}}, "density_of_states_at_the_chemical_potential_per_eV_and_atom_of_the_conductor": 0.388, "the_bulk's_density_of_states": 0.411, "work_function_eV": 3.94, "excess_energy_eV_per_atom": 0.066, "excess_energy_per_nominal_surface_J_m2": 0.74}}, "agreement_on_the_conductance_per_area": {"[10-1]": {"range_across_methods_as_percent_of_their_mean": 2, "it_is": "below the bulk's in every method"}, "[1-21]": {"range_across_methods_as_percent_of_their_mean": 2, "it_is": "below the bulk's in every method"}}, "inside_the_film": {"about": "In r²SCAN. The shares of the conductance along [10-1] weigh each state by its projections on the atoms' spheres, which favour d orbitals.", "layers": 10, "spacings_of_the_top_layers_in_the_bulk_and_here_A": [[2.303, 2.315], [2.303, 2.301], [2.303, 2.307]], "percent_of_the_conductance_by_layer_from_the_top": [["Al", 11.6], ["Al", 10.3], ["Al", 9.7], ["Al", 9.2], ["Al", 9.1], ["Al", 9.1], ["Al", 9.2], ["Al", 9.7], ["Al", 10.3], ["Al", 11.6]]}, "structure_in_r²SCAN": {"repeat_A": [[2.8202, 0.0, 0.0], [1.4101, 2.4424, 0.0]], "currents'_directions": {"[10-1]": [1.0, 0.0, 0.0], "[1-21]": [0.0, -1.0, 0.0]}, "atoms_A": [["Al", 0.0, 0.0, 7.477], ["Al", 2.82, 1.628, 9.793], ["Al", 1.41, 0.814, 12.094], ["Al", 0.0, 0.0, 14.401], ["Al", 2.82, 1.628, 16.699], ["Al", 1.41, 0.814, 19.001], ["Al", 0.0, 0.0, 21.299], ["Al", 2.82, 1.628, 23.606], ["Al", 1.41, 0.814, 25.907], ["Al", 0.0, 0.0, 28.223]]}, "run_times": ["r²SCAN relaxation of a bulk crystal, in VASP, 2 runs (1 atoms): 12 to 28 s each on 16 vCPUs (AMD EPYC).", "r²SCAN bands of a bulk crystal, in VASP (1 atoms): 173 s on 16 vCPUs (AMD EPYC).", "PBEsol relaxation of a bulk crystal, in VASP, 2 runs (1 atoms): 6 to 7 s each on 16 vCPUs (AMD EPYC).", "PBEsol bands of a bulk crystal, in VASP (1 atoms): 65 s on 16 vCPUs (AMD EPYC).", "RPBE relaxation of a bulk crystal, in VASP, 2 runs (1 atoms): 6 to 8 s each on 16 vCPUs (AMD EPYC).", "RPBE bands of a bulk crystal, in VASP (1 atoms): 56 s on 16 vCPUs (AMD EPYC).", "PBEsol relaxation of a film, in VASP, 2 runs (10 atoms): 27 to 129 s each on 16 vCPUs (AMD EPYC, Intel Xeon).", "r²SCAN relaxation of a film, in VASP (10 atoms): 153 s on 16 vCPUs (AMD EPYC).", "r²SCAN single point of a film, in VASP, 2 runs (10 atoms): 231 to 266 s each on 16 vCPUs (AMD EPYC, Intel Xeon).", "r²SCAN bands of a film, in VASP (10 atoms): 2,255 s on 16 vCPUs (AMD EPYC).", "r²SCAN single point of a bulk crystal, in VASP (1 atoms): 369 s on 16 vCPUs (Intel Xeon).", "PBEsol bands of a film, in VASP (10 atoms): 1,056 s on 16 vCPUs (AMD EPYC).", "PBEsol single point of a bulk crystal, in VASP (1 atoms): 59 s on 16 vCPUs (AMD EPYC).", "RPBE bands of a film, in VASP (10 atoms): 455 s on 16 vCPUs (AMD EPYC).", "RPBE single point of a bulk crystal, in VASP (1 atoms): 100 s on 16 vCPUs (Intel Xeon)."]}